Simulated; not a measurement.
{"formula": "MgWF6", "space_group": "R-3", "property": "relaxed structure and formation energy", "method": {"name": "r²SCAN+U (U = 3 eV on W)", "program": "dft", "known_error": "On oxides and halides with a U in our tests, it missed measured formation enthalpies by 0.03 eV per atom and volumes by 1% on average. Its competing phases and elements may have used any of our builds. Put on one zero, their energies agreed within 0.13 meV per atom in nine of ten, but about one magnetic run in fifty ended in another state."}, "notes": ["The values with spin–orbit coupling rest on a further run, with no atom moved and the spins started along c. All the others leave it out.", "The hull is built from a list of measured and predicted phases of these elements, in the same method. Most of those were relaxed by a learned potential and then loosely by DFT, which in a few left the potential's cell as it was.", "The energies of the metals with a U, and of O₂, F₂ and Cl₂, each have a shift that is fitted to measured formation enthalpies.", "In our tests on fluorides of Cr and Co, the method favoured the metal's higher valence by about 0.2 eV per metal atom, which bears on the energy above the hull.", "The formation energy is relative to hcp Mg, W's fitted energy and F₂'s fitted energy.", "Our list of phases has no other structure of this formula, so none was compared.", "The relaxed crystal is itself among the listed phases, one from the Materials Project.", "The formation energy isn't corrected for spin–orbit coupling.", "The gap in r²SCAN+U may be too narrow, but a U on Mo or W can also open a gap in a crystal that is really a metal.", "The magnetic orders were compared without spin–orbit coupling, which is strong on W, and can change which is lowest.", "r²SCAN+U can choose the wrong magnetic order, or give one to a crystal that really has none."], "caution": "Some of these results are doubtful; see the notes after them.", "values": {"formation_energy_eV_per_atom": -3.143, "energy_above_hull_meV_per_atom": 0, "band_gap_eV": 2.34, "gap_is_direct": false, "least_direct_gap_eV": 2.42, "density_g_per_cm3": 5.0, "volume_Å3_per_atom": 13.38, "magnetic_order": "ferromagnetic", "kind_of_order_is_decided_in_this_method": false, "net_moment_μB_per_formula_unit": 2.0, "band_gap_with_spin_orbit_eV": 2.25, "dimensions_of_bonding": 3, "is_polar": false, "nearest_neighbours_Å": {"Mg–F": 1.98, "W–F": 1.98}, "neighbours": {"Mg": "6 F at 1.98 Å [MgF₆ octahedron]", "W": "6 F at 1.98 Å [WF₆ octahedron]", "F": "1 W at 1.98 Å and 1 Mg at 1.98 Å"}, "shortest_distances_of_other_pairs_Å": {"Mg–W": 3.78}, "lowest_mixture_of_other_formulas": [{"formula": "MgW2F12", "space_group": "P-1", "share_of_atoms": 0.469, "formation_energy_eV_per_atom": -2.975, "structure_is_by_analogy": true}, {"formula": "MgF2", "space_group": "P4_2/mnm", "share_of_atoms": 0.281, "formation_energy_eV_per_atom": -3.849, "structure_is_from": "the Materials Project"}, {"formula": "WF3", "space_group": "R-3c", "share_of_atoms": 0.25, "formation_energy_eV_per_atom": -2.493, "structure_is_from": "our own calculations"}], "energy_above_that_mixture_meV_per_atom": -43}, "structure": {"cell": {"a": 5.142, "c": 14.021}, "sites": [["Mg", "3a", 0, 0, 0], ["W", "3b", 0, 0, 0.5], ["F", "18f", 0.003, 0.3874, 0.2512]], "relaxed_in": "r²SCAN+U (U = 3 eV on W)", "before_relaxation": {"source": "a calculated one from the Materials Project", "space_group": "R-3", "cell": {"a": 5.139, "c": 13.974}, "sites": [["Mg", "3a", 0, 0, 0], ["W", "3b", 0, 0, 0.5], ["F", "18f", 0.0032, 0.3864, 0.2514]]}}, "notes_on_the_results": {"notes": ["DFT reaches this structure both by itself and after a learned potential has taken the relaxation's first steps. No distortion of lower symmetry was looked for, except any that an order of spins or orbitals brings, so the crystal may be unstable against one.", "The lowest orders that were compared lie within 1 meV per magnetic atom of each other, so in this method the crystal would order only below about 10 K, if at all, unless other pairs of spins couple more strongly.", "Through its 6 F, Mg shares corners with 6 W. Through its 6 F, W shares corners with 6 Mg.", "The magnetic order is undecided, since the lowest states are too close to rank with confidence.", "Occupations of the d shells' natural orbitals, out of 1 for each spin, with U = 3 eV on W: W, majority 0.98 × 2, 0.26 × 2, 0.19 and minority 0.25 × 2, 0.16, 0.13 × 2.", "The electrons with a U may settle in several states, and this is the lowest that a search found in this cell.", "The band gap is indirect, from the zone-boundary point k = (0, 0, 1.5) to Γ. Both edges of the gap belong to the majority spin. The least direct gap within one spin lies at the zone-boundary point k = (0.5, 0, 0.5). Here k is in the reciprocal axes of the conventional cell."]}, "run_times": {"relaxation_and_ground_state": ["r²SCAN+U single point, 11 runs (spin-polarised): from 6 s (8 atoms, 98 k-points, light settings) to 12 s (8 atoms, 432 k-points) on 4 vCPUs (AMD EPYC), summing to 81 s.", "r²SCAN+U single point, 4 runs (spin-polarised): from 6 s (16 atoms, 54 k-points, light settings) to 20 s (16 atoms, 256 k-points) on 16 vCPUs (AMD EPYC), summing to 39 s.", "r²SCAN+U search for the lowest filling of the orbitals, 3 runs (8 atoms, spin-polarised, light settings): from 4 s (25 k-points) to 17 s (3×3×3 k-mesh) on 4 vCPUs (AMD EPYC), summing to 36 s.", "r²SCAN+U relaxation, 2 runs (8 atoms, spin-polarised): 6 s (4×4×4 k-mesh, 2 steps) and 11 s (98 k-points, 7 steps) on 4 vCPUs (AMD EPYC).", "r²SCAN+U single point (8 atoms, 98 k-points, light settings): 6 s on 4 vCPUs (AMD EPYC).", "r²SCAN+U single point with band energies, 2 runs (8 atoms, 8×8×8 k-mesh, spin-polarised): 8 s (bands at 91 k-points) and 9 s (bands at 58 k-points) on 16 vCPUs (AMD EPYC).", "r²SCAN+U single point with band energies (8 atoms, 4×4×4 k-mesh, bands at 13 k-points, spin-polarised): 9 s on 4 vCPUs (AMD EPYC).", "r²SCAN+U+SOC single point with band energies (8 atoms, 4×4×4 k-mesh, bands at 13 k-points): 31 s on 4 vCPUs (AMD EPYC).", "Together these used 27 vCPU-minutes."]}}